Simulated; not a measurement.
{"material": "amorphous Ga₀.₆Ti₀.₄O₁.₇ on 4H-SiC", "family": "amorphous insulators on GaN and silicon carbide", "design": {"channel": "4H-SiC", "host": "Ga", "guest": "Ti", "share": 0.4, "nitrogen": 0}, "what": "one cell of amorphous Ga₀.₆Ti₀.₄O₁.₇", "formula": "Ga26Ti17O73", "method": "Quenched from the melt with the learned potential PET-MAD, which also gave the vibrations, and relaxed with its cell in r²SCAN (our DFT code). The gap with vibrations is from one snapshot, so its difference from the gap at rest is noisy. A gap is at Γ. It passes over one filled level for every 20 anions, and up to as many empty ones that are spread over fewer than ten atoms. The optical permittivity is from r²SCAN in VASP.", "check_against_measurements": {"summary": "Barriers for holes were compared with 18 photoemission values from three groups, mostly of simple oxides on GaN. A change of insulator within one group's values was 0.63 eV off, against 1.03 eV for predicting no change, but among the metal oxides alone it was hardly better than predicting no change. Barriers for electrons failed the same check (1.6 eV off, no better than no change), and oxynitrides, the interface's own dipole and the other properties are unchecked.", "properties": {"barrier for holes": {"bar": "missed, with an error in a change of 0.63 eV, where 0.5 was allowed and predicting no change gives 1.03", "least_change_taken_as_resolved": "0.65 eV"}}, "failed": {"barrier for electrons": "an error in a change of 1.63 eV, against a bar of 0.50 and 1.60 for predicting no change"}}, "known_limit": "Against 12 measured cases on GaN and SiC, ten of this method's conduction edges were within about 0.8 eV, as often high as low. MgO's was about 3 eV too low, and that of an oxide of Al and Ti 1.5 eV too high. So a change in the barrier for electrons between insulators was no better than predicting none.", "caveats": ["By our own rule, a cell is partly crystallised if its cations' strongest Bragg peak is over half a perfect crystal's. Glassy ones have 0.15 to 0.4 of it, and some lie between.", "The hybrid's gaps of these glasses can miss those of real films by about 2 eV either way. Silica's is 9.9 eV against a measured 8.9 (Afanas'ev and Stesmans, 2000), and MgO's barriers on GaN are 2.3 eV for holes and 0.1 for electrons, against a measured 1.2 and 2.8 (Supardan and colleagues, 2019)."], "quench_ps": 14.4, "partly_crystallised": false, "density_g_cm3": 4.071, "optical_permittivity_zz": 3.771, "gap_ev": {"r2scan": 3.6, "hse06": 4.9, "dielectric_dependent_pbe0": 5.692, "dielectric_dependent_pbe0_with_vibrations": 5.536}, "cations": {"Ga": {"anions_around": 4.385, "median_bond_angstrom": 1.883}, "Ti": {"anions_around": 5.176, "median_bond_angstrom": 1.929}}, "largest_force_left_ev_angstrom": 0.052, "structure_from_learned_potential": {"lattice_angstrom": [[11.577, 0.0, 0.0], [0.0, 11.577, 0.0], [0.0, 0.0, 11.577]], "sites_fractional": [["O", 0.4045, 0.8634, 0.9181], ["O", 0.3913, 0.5385, 0.8827], ["O", 0.3913, 0.9378, 0.7061], ["O", 0.0467, 0.5928, 0.322], ["Ga", 0.1077, 0.096, 0.1015], ["O", 0.3914, 0.1503, 0.3909], ["O", 0.026, 0.6441, 0.8138], ["Ga", 0.9025, 0.1493, 0.6959], ["Ti", 0.1187, 0.0221, 0.8424], ["Ga", 0.3309, 0.0422, 0.2861], ["O", 0.2092, 0.0243, 0.9949], ["Ga", 0.6149, 0.8629, 0.3964], ["Ga", 0.2997, 0.7251, 0.1619], ["O", 0.6107, 0.9579, 0.9271], ["Ga", 0.4781, 0.4091, 0.8875], ["O", 0.3056, 0.8791, 0.1496], ["Ga", 0.0733, 0.0106, 0.3653], ["Ti", 0.8797, 0.3642, 0.1571], ["Ga", 0.3002, 0.8053, 0.7105], ["Ga", 0.0283, 0.7499, 0.2736], ["O", 0.439, 0.3309, 0.7514], ["O", 0.8288, 0.6199, 0.4448], ["O", 0.8199, 0.5473, 0.9115], ["O", 0.4286, 0.2881, 0.1989], ["Ga", 0.1434, 0.1285, 0.6271], ["Ti", 0.7958, 0.3889, 0.8394], ["O", 0.7342, 0.8625, 0.5019], ["O", 0.7169, 0.0176, 0.2091], ["O", 0.6016, 0.7008, 0.8925], ["O", 0.7538, 0.8382, 0.0474], ["O", 0.8774, 0.7869, 0.2675], ["Ga", 0.6903, 0.9908, 0.0591], ["O", 0.176, 0.0696, 0.2566], ["Ti", 0.9378, 0.5093, 0.4052], ["Ti", 0.2115, 0.3602, 0.0015], ["O", 0.144, 0.6999, 0.1632], ["Ti", 0.4263, 0.6885, 0.8938], ["Ti", 0.6671, 0.0158, 0.6031], ["O", 0.1552, 0.2527, 0.0944], ["O", 0.8523, 0.8311, 0.8449], ["O", 0.8088, 0.0421, 0.6296], ["O", 0.1358, 0.0167, 0.5153], ["O", 0.5828, 0.0105, 0.4479], ["O", 0.6244, 0.4393, 0.9299], ["O", 0.9478, 0.7215, 0.0433], ["Ga", 0.5727, 0.7516, 0.6488], ["Ti", 0.8882, 0.1775, 0.9672], ["O", 0.8522, 0.3381, 0.9859], ["O", 0.6133, 0.7748, 0.2673], ["O", 0.0333, 0.1319, 0.9417], ["O", 0.2265, 0.0927, 0.7585], ["O", 0.0502, 0.8819, 0.9092], ["Ti", 0.5721, 0.2639, 0.6652], ["Ga", 0.3573, 0.4246, 0.2497], ["O", 0.2575, 0.7674, 0.5485], ["O", 0.9143, 0.386, 0.311], ["Ti", 0.9261, 0.8695, 0.0061], ["O", 0.2644, 0.7068, 0.8392], ["O", 0.5665, 0.1077, 0.7208], ["O", 0.0066, 0.4703, 0.5306], ["O", 0.5962, 0.2313, 0.0696], ["Ga", 0.1735, 0.5777, 0.8204], ["Ga", 0.04, 0.3971, 0.6617], ["O", 0.009, 0.0394, 0.7323], ["Ga", 0.526, 0.644, 0.1997], ["O", 0.9648, 0.7865, 0.6058], ["O", 0.5141, 0.7723, 0.4962], ["O", 0.8232, 0.0375, 0.9827], ["O", 0.1452, 0.8642, 0.7129], ["O", 0.3795, 0.33, 0.9891], ["O", 0.6313, 0.2496, 0.317], ["O", 0.6208, 0.8921, 0.7189], ["O", 0.428, 0.0918, 0.9311], ["O", 0.377, 0.6801, 0.2998], ["Ga", 0.1086, 0.5417, 0.1787], ["Ga", 0.6794, 0.5825, 0.9726], ["Ga", 0.1107, 0.8549, 0.5508], ["Ti", 0.5945, 0.3398, 0.196], ["O", 0.9317, 0.0676, 0.3621], ["O", 0.443, 0.7105, 0.7238], ["Ga", 0.2795, 0.329, 0.7316], ["Ti", 0.3667, 0.776, 0.4311], ["O", 0.0905, 0.8474, 0.3834], ["Ga", 0.8696, 0.0583, 0.222], ["O", 0.6763, 0.3559, 0.7228], ["Ga", 0.6965, 0.8328, 0.8671], ["O", 0.8289, 0.2155, 0.8175], ["O", 0.2914, 0.4065, 0.3876], ["O", 0.4252, 0.6763, 0.0731], ["Ga", 0.755, 0.751, 0.1814], ["Ti", 0.5572, 0.1723, 0.4267], ["O", 0.6725, 0.6252, 0.1246], ["Ga", 0.3357, 0.2837, 0.4659], ["O", 0.5081, 0.4864, 0.233], ["O", 0.7148, 0.6822, 0.6506], ["O", 0.1848, 0.4633, 0.7045], ["O", 0.662, 0.1805, 0.5488], ["O", 0.4131, 0.0649, 0.1499], ["O", 0.9195, 0.4201, 0.7596], ["O", 0.126, 0.5049, 0.9565], ["Ti", 0.8186, 0.7352, 0.5494], ["O", 0.2464, 0.4728, 0.1473], ["O", 0.197, 0.301, 0.861], ["O", 0.9895, 0.9771, 0.1306], ["Ga", 0.9979, 0.7962, 0.7718], ["Ti", 0.4471, 0.1994, 0.0608], ["Ga", 0.9696, 0.5829, 0.96], ["O", 0.4881, 0.2926, 0.5242], ["O", 0.0201, 0.2383, 0.6312], ["O", 0.3616, 0.9128, 0.3733], ["Ti", 0.4866, 0.9934, 0.8125], ["O", 0.2489, 0.2524, 0.594], ["O", 0.7319, 0.4074, 0.1698], ["O", 0.901, 0.1998, 0.1408], ["O", 0.9733, 0.4921, 0.1101], ["Ti", 0.3486, 0.9634, 0.0275]]}, "structure_after_r2scan": {"lattice_angstrom": [[11.506, -0.011, 0.132], [-0.011, 11.606, -0.323], [0.132, -0.323, 11.602]], "sites_fractional": [["O", 0.4094, 0.8609, 0.9181], ["O", 0.3837, 0.5371, 0.8769], ["O", 0.3877, 0.9336, 0.7115], ["O", 0.0573, 0.5959, 0.3122], ["Ga", 0.1098, 0.0941, 0.1057], ["O", 0.3973, 0.1436, 0.3827], ["O", 0.0289, 0.6403, 0.8235], ["Ga", 0.9055, 0.145, 0.6952], ["Ti", 0.1159, 0.0161, 0.8399], ["Ga", 0.3306, 0.0266, 0.2795], ["O", 0.2071, 0.0123, 0.9954], ["Ga", 0.6172, 0.8523, 0.3973], ["Ga", 0.2995, 0.7375, 0.1627], ["O", 0.609, 0.9658, 0.9288], ["Ga", 0.4746, 0.4108, 0.8869], ["O", 0.3201, 0.8911, 0.1582], ["Ga", 0.0683, 0.009, 0.369], ["Ti", 0.8761, 0.3742, 0.1534], ["Ga", 0.2973, 0.7996, 0.7107], ["Ga", 0.021, 0.7484, 0.2727], ["O", 0.4407, 0.326, 0.751], ["O", 0.843, 0.6121, 0.4445], ["O", 0.8178, 0.5455, 0.9033], ["O", 0.4273, 0.2952, 0.2032], ["Ga", 0.1529, 0.1297, 0.626], ["Ti", 0.7977, 0.3832, 0.8371], ["O", 0.7353, 0.8553, 0.5022], ["O", 0.7126, 0.0368, 0.213], ["O", 0.5981, 0.701, 0.8846], ["O", 0.7433, 0.8462, 0.0496], ["O", 0.8689, 0.7835, 0.2736], ["Ga", 0.6856, 0.9998, 0.064], ["O", 0.1741, 0.0652, 0.2601], ["Ti", 0.9593, 0.5079, 0.4015], ["Ti", 0.2175, 0.3569, 0.0085], ["O", 0.1427, 0.712, 0.1545], ["Ti", 0.4237, 0.6896, 0.8919], ["Ti", 0.6702, 0.0121, 0.5979], ["O", 0.1683, 0.2466, 0.0981], ["O", 0.8477, 0.8257, 0.8459], ["O", 0.8132, 0.039, 0.6219], ["O", 0.1285, 0.0126, 0.5196], ["O", 0.5848, 0.0021, 0.4472], ["O", 0.6218, 0.438, 0.9257], ["O", 0.9277, 0.7284, 0.0503], ["Ga", 0.5699, 0.7482, 0.6454], ["Ti", 0.8889, 0.1775, 0.9677], ["O", 0.8565, 0.3408, 0.9849], ["O", 0.613, 0.7737, 0.261], ["O", 0.0365, 0.1322, 0.9495], ["O", 0.2214, 0.0929, 0.7587], ["O", 0.0433, 0.879, 0.9131], ["Ti", 0.5752, 0.258, 0.662], ["Ga", 0.3542, 0.4341, 0.2578], ["O", 0.2516, 0.7644, 0.5484], ["O", 0.9266, 0.3883, 0.3032], ["Ti", 0.9176, 0.8787, 0.0078], ["O", 0.2626, 0.7089, 0.8415], ["O", 0.5678, 0.1049, 0.7172], ["O", 0.0275, 0.4641, 0.5242], ["O", 0.5993, 0.2341, 0.074], ["Ga", 0.1779, 0.5739, 0.8333], ["Ga", 0.0443, 0.3939, 0.6553], ["O", 0.9991, 0.0337, 0.7457], ["Ga", 0.5251, 0.6459, 0.193], ["O", 0.9651, 0.7795, 0.6107], ["O", 0.5124, 0.7686, 0.4948], ["O", 0.8229, 0.0369, 0.9841], ["O", 0.1426, 0.8632, 0.7179], ["O", 0.384, 0.3328, 0.9925], ["O", 0.6303, 0.2565, 0.321], ["O", 0.6196, 0.8902, 0.7184], ["O", 0.4236, 0.092, 0.9311], ["O", 0.3703, 0.684, 0.2948], ["Ga", 0.1111, 0.5522, 0.1544], ["Ga", 0.6744, 0.5847, 0.959], ["Ga", 0.1071, 0.8532, 0.5529], ["Ti", 0.5937, 0.3444, 0.2044], ["O", 0.9307, 0.0776, 0.3651], ["O", 0.4391, 0.706, 0.7199], ["Ga", 0.2816, 0.3302, 0.7326], ["Ti", 0.364, 0.7759, 0.4325], ["O", 0.0813, 0.8472, 0.3858], ["Ga", 0.8664, 0.0755, 0.2269], ["O", 0.6817, 0.3502, 0.7194], ["Ga", 0.6916, 0.8359, 0.8676], ["O", 0.8273, 0.2104, 0.8198], ["O", 0.2999, 0.4081, 0.3988], ["O", 0.4233, 0.6791, 0.0692], ["Ga", 0.7608, 0.7477, 0.1692], ["Ti", 0.5618, 0.1638, 0.4208], ["O", 0.6707, 0.6254, 0.1117], ["Ga", 0.3423, 0.2799, 0.461], ["O", 0.5063, 0.4939, 0.2348], ["O", 0.7113, 0.6767, 0.6433], ["O", 0.1856, 0.4601, 0.711], ["O", 0.6662, 0.1729, 0.5444], ["O", 0.4168, 0.0718, 0.1469], ["O", 0.9201, 0.4121, 0.7528], ["O", 0.1317, 0.5107, 0.9723], ["Ti", 0.8201, 0.7302, 0.5485], ["O", 0.2475, 0.4717, 0.1523], ["O", 0.2012, 0.3036, 0.8644], ["O", 0.9832, 0.9848, 0.1324], ["Ga", 0.9962, 0.7877, 0.7756], ["Ti", 0.4482, 0.2046, 0.065], ["Ga", 0.9597, 0.5896, 0.964], ["O", 0.4925, 0.284, 0.5237], ["O", 0.0252, 0.2315, 0.6332], ["O", 0.3546, 0.9129, 0.3842], ["Ti", 0.49, 0.9945, 0.8089], ["O", 0.2554, 0.25, 0.5918], ["O", 0.7296, 0.4172, 0.1788], ["O", 0.8941, 0.2081, 0.1399], ["O", 0.9623, 0.5068, 0.1085], ["Ti", 0.3522, 0.9679, 0.0238]]}, "run_times": ["r²SCAN and HSE06 on the channel's crystal in our DFT code (8 atoms): 8 s on 16 vCPUs (Intel Xeon).", "melt, quench and vibrations of the glass with PET-MAD, 6 runs (116 atoms): 2,229 to 3,043 s each on 4 vCPUs (AMD EPYC).", "r²SCAN relaxation of the glass in our DFT code, 6 runs (116 atoms): 221 to 448 s each on 16 vCPUs (AMD EPYC).", "levels of the glass in our DFT code, once with HSE06 and twice with dielectric-dependent PBE0, 6 runs (116 atoms): 527 to 951 s each on 16 vCPUs (AMD EPYC, Intel Xeon).", "melt and quench of the insulator on the channel with PET-MAD, 10 runs (288 atoms): 1,259 to 1,752 s each on 16 vCPUs (AMD EPYC).", "r²SCAN relaxation of the stack in our DFT code, 10 runs (384 atoms): 227 to 689 s each on 16 vCPUs (AMD EPYC, Intel Xeon)."]}